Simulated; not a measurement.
{"formula": "Al2SbP", "space_group": "I-42d", "property": "pair of antisites", "of": {"defect": "Al and Sb on each other's sites", "charge": 0}, "method": {"name": "r²SCAN+rVV10 supercell, relaxed in a fixed cell", "program": "dft", "known_error": "It wasn't checked against measurement; in our tests larger cells changed it by up to 0.52 eV, and may change it by more where the two atoms aren't neighbours or leave their sites."}, "notes": ["Two nearby atoms of unlike elements, from among Al and Sb, were exchanged in a supercell of 64 atoms that repeats every 11.6 Å, and all atoms were relaxed in the fixed cell.", "Only the neutral defect was calculated, though in a crystal with a gap a charged one may cost less.", "The values leave out spin–orbit coupling.", "The remaining notes are on the crystal's structure and ground state.", "The gap in r²SCAN+rVV10 is typically 20 to 30% too narrow, by our tests."], "structure": {"cell": {"a": 5.814, "c": 11.541}, "sites": [["Al", "8d", 0.2879, 0.25, 0.125], ["Sb", "4a", 0, 0, 0], ["P", "4b", 0, 0, 0.5]], "relaxed_in": "r²SCAN+rVV10", "starting_structure": "a calculated one from the Alexandria database"}, "values": {"energy_to_exchange_two_nearby_atoms_eV": 3.33}, "ground_state": {"method": "r²SCAN+rVV10", "program": "dft", "energy_above_hull_meV_per_atom": 36, "magnetic_order": "none"}, "notes_on_the_results": {"notes": ["The pair is Al–Sb (2.65 Å), whose exchange takes 3.33 eV.", "The mean distance to the atoms that were nearest to each site goes from 2.52 to 2.66 Å with Sb on Al's site (1 Al, 1 Sb and 2 P, which end at 2.57 to 2.82 Å) and from 2.65 to 2.55 Å with Al on Sb's site (1 Sb and 3 Al).", "The crystal's gap in r²SCAN+rVV10 is 1.46 eV, and the swap leaves 4.0 electrons in it, about 0.2 eV above the valence band.", "A learned potential (PET-OMat) gave DFT its first guess, and found no other low minimum by pushing the atoms around this pair, leaving aside any in which it goes back."]}, "run_times": {"this_property": ["The learned potential PET-OMat, relaxations of a supercell with an antisite pair (64 atoms, 1 defect position): 25 s on 16 vCPUs (AMD EPYC).", "r²SCAN+rVV10 relaxation in a fixed cell, 2 runs (64 atoms, 9 k-points, 4 steps): 24 to 34 s each on 16 vCPUs (AMD EPYC).", "r²SCAN+rVV10 single point, 3 runs (64 atoms): from 34 s to 39 s (both of those: 9 k-points, spin-polarised) on 16 vCPUs (AMD EPYC), summing to 1.8 min.", "r²SCAN+rVV10 single point, 2 runs (8 atoms): 6 s (72 k-points) and 12 s (128 k-points) on 4 vCPUs (AMD EPYC).", "Together these used 52 vCPU-minutes.", "Its runs, timed or not, include those on the perfect crystal."]}}